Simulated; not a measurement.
{"formula": "WS2", "space_group": "P6_3/mmc", "property": "point defect", "of": {"defect": "Bi on S's site"}, "method": {"name": "r²SCAN+rVV10 supercell at one k-point, searched from several starting structures in PBEsol, corrected for its size, and set against HSE06's band edges, with the energies of the states that are stable or nearly so from a larger supercell of 114 atoms", "program": "VASP 6.6.1, with our DFT code for the band edges and the permittivity, and pydefect 0.10.1 for the correction", "known_error": "This sort of defect wasn't checked systematically, but donors' levels deeper than 0.1 eV were 0.4 eV from measured ones on average, and anion vacancies' 0.6 eV; formation energies were 0.5 eV off for Schottky and Frenkel pairs, nearly all in halides, and a like calculation of neutral oxygen vacancies was 0.8 eV off; those tests had no larger supercell."}, "notes": ["Charges from +1 to −1 were calculated, in a supercell of 54 atoms whose images lie 9.5 Å apart. There, at one mean-value k-point, away from Γ, VASP relaxed ten defect structures with PBEsol, and then, with r²SCAN+rVV10, the best at each charge that the defect held. A relaxation stops, often at its first step in the second functional, once it is predicted to gain under 4 meV more in the first or 8 meV in the second, and that gain is counted. One that runs out of steps may have up to 50 meV left. The size correction (after Kumagai and Oba) uses a static permittivity of 5.4 to 13.3 by axis.", "Spin–orbit coupling is left out, and could move a level in the 6p shell of Bi by half an eV or more, though hardly one in its 6s shell.", "The remaining notes are on the crystal's structure and ground state.", "The gap in r²SCAN+rVV10 is typically 20 to 30% too narrow, by our tests."], "caution": "Some of these results are doubtful; see the notes after them.", "values": {"host_band_gap_eV": 1.58, "stable_charges": [0, -1], "transition_levels": [{"charges": "0/-1", "above_valence_band_eV": 0.3, "below_conduction_band_eV": 1.28}], "formation_energy_with_fermi_level_at_valence_band_top_eV": {"+1": 2.13, "0": 1.86, "-1": 2.16}, "formation_energy_with_fermi_level_in_mid_gap_eV": 1.37, "growth_for_these_energies": {"favours_the_defect": "most", "chemical_potentials_from_elements_at_0_K_eV": {"Bi": 0.0, "S": -1.38}, "in_equilibrium_with": ["elemental Bi", "elemental W"]}, "unpaired_electrons": {"0": 1, "-1": 0}, "capture_of_a_carrier": {"charge_before": 0, "captures": "electron", "zero_phonon_line_eV": 1.28, "relaxation_energy_eV": 0.08, "mean_phonon_energy_meV": null, "huang_rhys_factor": null, "classical_barrier_to_nonradiative_capture_eV": null, "emission_peak_if_radiative_eV": 1.2, "emission_width_at_300_K_eV": 0.15}}, "structure": {"cell": {"a": 3.17, "c": 12.492}, "sites": [["W", "2c", "1/3", "2/3", 0.25], ["S", "4f", "1/3", "2/3", 0.6249]], "relaxed_in": "r²SCAN+rVV10", "starting_structure": "a measured one from the Crystallography Open Database"}, "ground_state": {"method": "r²SCAN+rVV10", "program": "our DFT code", "energy_above_hull_meV_per_atom": 0, "magnetic_order": "none"}, "notes_on_the_results": {"notes": ["Aligned by the mean electrostatic potential, HSE06's valence-band top lies 0.23 eV below r²SCAN+rVV10's, and its conduction-band bottom 0.20 eV above r²SCAN+rVV10's, whose gap is 1.15 eV with the supercell's settings. These values leave out spin–orbit coupling, which narrows the ground state's gap by 0.05 eV. Unless it is said below, a deep level stays put while those edges move, so its depth changes by that edge's shift.", "With r²SCAN+rVV10, VASP also relaxed the states that are stable or nearly so in a larger supercell, of 114 atoms whose images lie 13.8 Å apart, and corrected them likewise. That changed their energies by +0.02 eV at +1, +0.04 eV at 0 and −0.06 eV at −1. The results include those changes, while the structures, the relaxation that follows a capture and any other state's energy are the first cell's. Counting from the valence-band top, the first cell alone gave (0/−1) at 0.39 eV.", "No positive state was found to be stable in the gap (though the crossing (+1/0) lies only 0.27 eV inside the valence band).", "At a charge of −1, it has 3 W at 2.81 Å and 9 S at 3.22 to 3.27 Å, where S had 3 W at 2.41 Å and 6 S at 3.17 Å, and lies 0.4 Å off the site. At a charge of 0, with one unpaired electron and 61% of the atoms' spin on one Bi and two W, it has 3 W at 2.83 to 2.87 Å and 9 S at 3.23 Å, where S had 3 W at 2.41 Å and 6 S at 3.17 Å, and lies 0.5 Å off the site.", "At a charge of 0 the defect can capture an electron from the conduction-band bottom, which frees 1.28 eV. The atoms then move, by 1.3 amu^½ Å in mass-weighted distance, and give 0.08 eV to phonons, so the emission peaks at 1.20 eV. They relax too little within the cell for the phonons' energy to be told from noise, but by a classical estimate the band is 0.15 eV wide at half its height at 300 K. As it came, that energy is 23 meV, for a Huang–Rhys factor of 3.3, which is only for information. The two states' parabolas cross 4.7 eV up, which is the classical barrier to capture without light. Any error in HSE06's gap passes into these energies. With so little relaxation the barrier can't be told from noise either. In our tests in GaN, this method's emission peaks were 0.15 to 0.9 eV too low.", "These further numbers aren't settled. At a charge of 0 the search for a trapped hole found one that is bound by 0.34 eV, but only 23% of it lies on its leading atom. The distortion that traps the hole costs 0.10 eV, so that its light would peak at 1.14 eV.", "The supercell's shape and volume were held, and the strain around this Bi reaches its images, so the formation energies may be too high or too low.", "At a charge of +1, where it isn't stable, the last carriers may be the band's own, which only so small a cell holds near the defect. Only the nearest neighbours are listed, so longer bonds may be left out.", "The functionals r²SCAN+rVV10, HSE06 and DD-RSH-CAM agree that this defect can turn negative (an acceptor level), and that it is stable at a charge of 0 and −1. A level counts here however deep it is, and needn't dope the crystal. The one level that can be compared is (0/−1): r²SCAN+rVV10, HSE06 and DD-RSH-CAM put it 19%, 16% and 19% of the way up their gaps, and differ by 3% of the gap. These results aren't independent: each hybrid starts from r²SCAN+rVV10's structures and spins and tries no other charge, and r²SCAN+rVV10 takes HSE06's band edges.", "Across a series of dopants on S's site in this crystal, r²SCAN+rVV10 and HSE06 agree on the trend of the levels that both give as values. Among 6 dopants, 13 pairs of those levels have the same charges and lie at least 5% of the gap apart in some functional, and both put 13 of these pairs in the same order. That leaves out any level that one of them doesn't settle, on which they may agree less. On whether a dopant can turn positive, negative, both or neither anywhere in the gap, they agree for 9 of the 9 whose stable charges both give. DD-RSH-CAM has too few of those levels to be compared."]}, "run_times": {"this_property": ["Our DFT code, r²SCAN single point, 2 runs (6 atoms): 5 s (98 k-points) and 5 s (432 k-points) on 4 vCPUs (AMD EPYC).", "Our DFT code, r²SCAN single point with band energies, 4 runs (6 atoms): from 4 s (98 k-points, bands at 7 k-points) to 5 s (98 k-points, bands at 21 k-points) on 4 vCPUs (AMD EPYC), summing to 18 s.", "Our DFT code, HSE06 single point with band energies (6 atoms, 243 k-points, bands at 4 k-points): 33 s on 16 vCPUs (AMD EPYC).", "Our DFT code, r²SCAN DFPT Γ-point phonons, permittivity and Born charges with their ground state (6 atoms, 243 k-points, further k-points of its own for the field's response): 18 s on 16 vCPUs (AMD EPYC).", "pydefect, finite-size charge corrections, 19 runs: 2 to 3 s each on 4 vCPUs, summing to 47 s.", "Its runs, timed or not, include those on the perfect crystal, and any on an element, but not those behind its hull of competing phases."]}}